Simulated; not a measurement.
{"formula": "Rb2IF", "space_group": "P4/nmm", "property": "effective masses", "method": {"name": "r²SCAN+rVV10 without spin–orbit coupling or phonons, as the bare bands' conductivity masses, averaged over each edge's carriers at 300 K", "program": "The DFT code and BoltzTraP2 26.3.1", "known_error": "We have no test on bands as narrow as its holes', whose masses depend strongly on the functional, and whose real carriers often hop as small polarons, while in our tests the electrons' masses of 12 semiconductors were 8% off HSE06's."}, "notes": ["A carrier's mass is the harmonic mean over directions.", "The distance to the next band is the least at one k-point, among the states within 0.1 eV of the edge.", "Spin–orbit coupling on its heavy atoms can change the masses markedly.", "Spin–orbit coupling splits a degenerate valence top, and can make the holes' density-of-states mass lighter.", "The remaining notes are on the crystal's structure and ground state.", "The gap of a halide in r²SCAN+rVV10 is typically 25 to 35% too narrow, by our tests.", "With spin–orbit coupling a gap in r²SCAN+rVV10 is usually too narrow, so it needn't be nearer the real one than the gap without."], "values": {"electron_mass_mₑ": 0.4, "electron_masses_by_direction_mₑ": {"in the ab plane": 0.37, "along c": 0.48}, "electron_density_of_states_mass_mₑ": 0.4, "effective_density_of_conduction_states_at_300_K_per_cm3": 6.3e+18, "conduction_bottom_at": "Γ", "distance_to_the_next_conduction_band_eV": 0.6, "hole_mass_mₑ": 3.6, "hole_masses_by_direction_mₑ": {"in the ab plane": 2.6, "along c": 14}, "hole_density_of_states_mass_mₑ": 7.8, "effective_density_of_valence_states_at_300_K_per_cm3": 5.4e+20, "valence_top_at": "Z", "distance_to_the_next_valence_band_eV": 0.0}, "structure": {"origin_choice": 2, "cell": {"a": 5.195, "c": 10.253}, "sites": [["Rb", "2a", 0.75, 0.25, 0], ["Rb", "2c", 0.25, 0.25, 0.3387], ["I", "2c", 0.25, 0.25, 0.7], ["F", "2c", 0.25, 0.25, 0.085]], "relaxed_in": "r²SCAN+rVV10", "starting_structure": "a calculated one from the Alexandria database"}, "ground_state": {"method": "r²SCAN+rVV10", "program": "dft", "energy_above_hull_meV_per_atom": 0, "magnetic_order": "none"}, "notes_on_the_results": {"notes": ["The valence band comes within 0.02 eV of its top at Γ too.", "Two bands meet at the valence top, to within 5 meV."]}, "run_times": {"this_property": ["r²SCAN+rVV10 single point with band energies, 2 runs (8 atoms, 36 k-points): 13 s (bands at 30 k-points) and 15 s (bands at 25 k-points) on 4 vCPUs (Intel Xeon).", "r²SCAN+rVV10 single point with band energies, 4 runs (8 atoms, 36 k-points): from 7 s (bands at 80 k-points) to 17 s (bands at 320 k-points) on 16 vCPUs (Intel Xeon), summing to 42 s.", "BoltzTraP2, band interpolation and Boltzmann transport (8 atoms, 7 bands, 233 irreducible k-points): 6 s on 4 vCPUs (AMD EPYC).", "Together these used 13 vCPU-minutes."]}}